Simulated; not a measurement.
{"formula": "Rb2MgSnS4", "space_group": "I-4", "property": "Bader charges", "method": {"name": "r²SCAN+rVV10, with Bader's analysis of the density", "program": "our DFT code", "known_error": "In our tests on over 100 crystals, our DFT code's and VASP's mean charges of an element differed by 0.01 e in the median, and by about 0.3 e at most, in perchlorates, where our DFT code's match a calculation with all the electrons."}, "notes": ["A Bader charge is not an oxidation state: in a salt it's usually smaller, and in an alloy it also counts how the atoms share the space.", "Our own script averages the atoms' charges, and gives any maximum of the density on a bond between two like atoms of a non-metal or metalloid to those atoms.", "The values leave out spin–orbit coupling.", "The remaining notes are on the crystal's structure and ground state.", "The gap in r²SCAN+rVV10 is typically 20 to 30% too narrow, by our tests."], "values": {"mean_charges_e": {"Rb": 0.82, "Mg": 1.67, "Sn": 1.6, "S": -1.23}, "mean_basin_volumes_Å3": {"Rb": 28.5, "Mg": 6.6, "Sn": 18.6, "S": 37.2}}, "structure": {"cell": {"a": 7.365, "c": 8.517}, "sites": [["Rb", "2a", 0, 0, 0], ["Rb", "2c", 0, 0.5, 0.25], ["Mg", "2b", 0, 0, 0.5], ["Sn", "2d", 0, 0.5, 0.75], ["S", "8g", 0.1553, 0.2634, 0.6099]], "relaxed_in": "r²SCAN+rVV10", "starting_structure": "a calculated one from the Alexandria database"}, "ground_state": {"method": "r²SCAN+rVV10", "program": "our DFT code", "energy_above_hull_meV_per_atom": 24, "magnetic_order": "none"}, "run_times": {"this_property": ["Our DFT code, r²SCAN+rVV10 single point with Bader charges (8 atoms, 192 k-points): 25 s on 4 vCPUs (Intel Xeon)."]}}